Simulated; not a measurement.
{"formula": "La5Co19", "space_group": "R-3m", "property": "plasma frequency and Fermi velocity", "method": {"name": "r²SCAN", "program": "The DFT code and BoltzTraP2 26.3.1", "known_error": "In our tests on 28 metals, its plasma frequencies missed the measured ones by 13% in the median and were mostly too high, most of all in the magnets Fe and FeSn, at 1.7 and 2.6 times the measured."}, "notes": ["BoltzTraP2 interpolated the bands from 3114 irreducible k-points. The sums over the Fermi surface are at 300 K, without spin–orbit coupling. The plasma frequency is Drude's, unscreened. All electrons are taken to have one mean free path λ, which isn't calculated. Correlations that make electrons heavier are left out.", "These are the figures of the magnetic order that is given, and can change much with that order.", "The remaining notes are on the crystal's structure and ground state.", "r²SCAN puts the magnetic metals Cr, Fe and Co too low in energy beside many of their compounds, so one that has been made can seem unstable, most of all where that element is among its competing phases.", "r²SCAN can give a metal moments that are too large, or that the real one lacks, and can choose the wrong order."], "structure": {"cell": {"a": 5.159, "c": 47.582}, "sites": [["La", "3a", 0, 0, 0], ["La", "6c", 0, 0, 0.0789], ["La", "6c", 0, 0, 0.1543], ["Co", "3b", 0, 0, 0.5], ["Co", "6c", 0, 0, 0.2489], ["Co", "6c", 0, 0, 0.3312], ["Co", "6c", 0, 0, 0.4116], ["Co", "18h", 0.1569, 0.8431, 0.4543], ["Co", "18h", 0.1664, 0.8336, 0.293]], "relaxed_in": "r²SCAN", "starting_structure": "a guess, made by putting other elements into another crystal's structure, and relaxing or resizing it with learned potentials"}, "values": {"plasma_frequency_eV": 2.37, "rms_fermi_velocity_1e5_m_per_s": 1.76, "resistivity_times_mean_free_path_1e-16_ohm_m2": 20.2, "lowest_plasma_frequency_eV": 1.84, "highest_plasma_frequency_eV": 2.59, "resistivity_times_mean_free_path_along_best_axis_1e-16_ohm_m2": 16.6, "resistivity_times_mean_free_path_along_worst_axis_1e-16_ohm_m2": 35.2, "spin_polarisation_of_current_percent": 39}, "ground_state": {"method": "r²SCAN", "program": "dft", "energy_above_hull_meV_per_atom": 88, "magnetic_order": "ferromagnetic"}, "notes_on_the_results": {"notes": ["The plasma frequency is 2.59 eV in the ab plane and 1.84 along c, with a root mean square of 2.37.", "The resistivity times λ is 16.6 × 10⁻¹⁶ Ω m² in the ab plane and 35.2 along c, with a harmonic mean of 20.2.", "The mean plasma frequency is 1.97 eV for the majority spin and 1.31 eV for the minority spin, which add in squares. In these sums the two spins have 0.16 and 0.90 states per eV and atom, with root-mean-square velocities of 3.75 and 1.05 × 10⁵ m/s. With one relaxation time, the current's spin polarisation is 39%, in favour of the majority spin."]}, "run_times": {"this_property": ["r²SCAN single point with band energies, 39 runs (24 atoms, 338 k-points, spin-polarised): from 88 s (bands at 30 k-points) to 10 min (bands at 162 k-points) on 16 vCPUs, summing to 2.6 h.", "BoltzTraP2, band interpolation and Boltzmann transport, 6 runs (24 atoms): from 6 s (43 bands, 30 irreducible k-points) to 1.7 min (45 bands, 3,114 irreducible k-points) on 4 vCPUs, summing to 2.5 min.", "Together these used 41 vCPU-hours."]}}